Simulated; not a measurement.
{"formula": "Rb3SBr", "space_group": "Pnma", "property": "Bader charges", "method": {"name": "r²SCAN+rVV10, with Bader's analysis of the density", "program": "our DFT code", "known_error": "In our tests on over 100 crystals, our DFT code's and VASP's mean charges of an element differed by 0.01 e in the median, and by about 0.3 e at most, in perchlorates, where our DFT code's match a calculation with all the electrons."}, "notes": ["A Bader charge is not an oxidation state: in a salt it's usually smaller, and in an alloy it also counts how the atoms share the space.", "Our own script averages the atoms' charges, and gives any maximum of the density on a bond between two like atoms of a non-metal or metalloid to those atoms.", "The remaining notes are on the crystal's structure and ground state.", "The gap in r²SCAN+rVV10 is typically 20 to 30% too narrow, by our tests."], "structure": {"cell": {"a": 8.46, "b": 4.965, "c": 18.077}, "sites": [["Rb", "4c", 0.0124, 0.25, 0.0952], ["Rb", "4c", 0.1375, 0.25, 0.712], ["Rb", "4c", 0.3667, 0.25, 0.952], ["S", "4c", 0.2655, 0.25, 0.5497], ["Br", "4c", 0.1508, 0.25, 0.2985]], "relaxed_in": "r²SCAN+rVV10", "starting_structure": "a calculated one from the Alexandria database"}, "values": {"mean_charges_e": {"Rb": 0.79, "S": -1.52, "Br": -0.85}, "mean_basin_volumes_Å3": {"Rb": 30.8, "S": 46.1, "Br": 48.4}}, "ground_state": {"method": "r²SCAN+rVV10", "program": "our DFT code", "energy_above_hull_meV_per_atom": 34, "magnetic_order": "none"}, "run_times": {"this_property": ["Our DFT code, r²SCAN+rVV10 single point with Bader charges (20 atoms, 48 k-points): 21 s on 16 vCPUs (Intel Xeon)."]}}